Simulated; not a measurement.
{"formula": "CoNi8Ir2", "space_group": "C2/m", "property": "magnetocrystalline anisotropy and orbital moments", "method": {"name": "r²SCAN with spin–orbit coupling, in the projected form, by second variation, summed by tetrahedra, without the spins' canting", "program": "dft", "known_error": "On 20 ferromagnetic metals in our tests, given their measured structures and orders, it had the measured easy direction for 16 and the anisotropy constant within a factor of two for 10, but another order can reverse its sign. r²SCAN has no unique form for spins that can tilt. On 60 random magnets with small cells, in the DFT code but with smearing, older PAW data and coarser k-meshes, the spin–orbit part in its multicollinear form, which we trust less, differed from the projected form's by a median of 21%, and had the other sign for 6."}, "notes": ["The anisotropy field is 2K/M, the magnetic hardness is √(K/μ₀M²), and the bound on the energy product is for a coercivity as large as that field.", "With so heavy an element, second variation can be a third off a self-consistent result.", "The anisotropy is for 0 K, and includes the dipolar energy. We haven't tested the orbital moments against measurements.", "An element's sites are numbered as they come in the structure.", "The remaining notes are on the crystal's structure and ground state.", "r²SCAN puts the magnetic metals Cr, Fe and Co too low in energy beside many of their compounds, so one that has been made can seem unstable, most of all where that element is among its competing phases.", "r²SCAN can give a metal moments that are too large, or that the real one lacks, and can choose the wrong order."], "values": {"anisotropy_constant_MJ_per_m3": 2.71, "anisotropy_energy_meV_per_magnetic_atom": 0.23, "easy_axis": "[0.64 0 1]", "hard_axis": "[−0.23 0 1]", "direction_is_clear_of_the_k_point_error": true, "anisotropy_field_T": 8.0, "magnetic_hardness_parameter": 2.17, "bound_on_the_energy_product_kJ_per_m3": 144, "spin_magnetisation_T": 0.85, "orbital_moments_μB": {"spins along [0.64 0 1]": {"Co": 0.071, "Ni1": 0.054, "Ni2": 0.043, "Ni3": 0.058, "Ni4": 0.046, "Ir": 0.086}, "spins along b": {"Co": 0.073, "Ni1": 0.039, "Ni2": 0.04, "Ni3": 0.041, "Ni4": 0.047, "Ir": 0.09}}}, "structure": {"cell": {"a": 12.852, "b": 3.561, "c": 5.675, "beta": 105.82}, "sites": [["Co", "2a", 0, 0, 0], ["Ni", "4i", 0.0864, 0, 0.4469], ["Ni", "4i", 0.1793, 0, 0.915], ["Ni", "4i", 0.3696, 0, 0.8233], ["Ni", "4i", 0.455, 0, 0.2709], ["Ir", "4i", 0.2755, 0, 0.3594]], "relaxed_in": "r²SCAN", "starting_structure": "a calculated one from the Alexandria database"}, "ground_state": {"method": "r²SCAN", "program": "dft", "energy_above_hull_meV_per_atom": 27, "magnetic_order": "ferromagnetic"}, "notes_on_the_results": {"notes": ["Spin–orbit coupling is added to the collinear state by second variation. In r²SCAN the spin moments within atomic spheres are Co 2.09, Ni1 0.84, Ni2 0.77, Ni3 0.83, Ni4 0.83, Ir 0.58 μB. The magnetic atoms are taken to be those of Co, Ni1, Ni2, Ni3 and Ni4.", "The easiest direction is [0.64 0 1]. Spins along b cost 0.235 meV per magnetic atom more, and along [−0.23 0 1], the hardest, 0.316. The barrier between the first two is K = 2.71 MJ/m³, to within about 0.09 from the k-points and how they are summed.", "In meV per magnetic atom, the energy along b less that along [0.64 0 1] is made of +0.238 from spin–orbit coupling in second variation with smearing, −0.003 from removing the smearing and −0.001 from the dipolar fields between the atoms (without a sample's shape). Half the change in each element's spin–orbit energy is Co −0.021, Ni +0.010, Ir +0.160. That splits what two elements cause together equally between them, and would add up to the first part if second order were exact. Here the shares add up to +0.148, which is far from it, so they are at best a rough guide to which element causes the anisotropy.", "Orbital moments are means over a site's atoms, projected on orthogonalised (Löwdin) atomic orbitals, in second variation, and positive where parallel to the atom's spin.", "The dipolar part is summed over the spin density of the run without spin–orbit coupling. It leaves out each atom's field on itself, taking an atom to be all the points that lie nearest to it.", "In its projected form, r²SCAN sees the spin density only along the direction that is being tested, so a tilt of the spins away from that direction has no exchange field. Symmetry lets the spins cant when they lie along some of these directions. The projected form leaves out the energy of that canting, which can exceed the whole anisotropy, and reverse its sign.", "The finest k-mesh has 9,072 points. The directions' energies are summed on it by tetrahedra, which have no smearing but converge more slowly with the k-mesh. The density, the spin and orbital moments and the elements' shares have a Gaussian smearing of 0.1 eV. The PAW data and the cutoff, of 627 eV, are the defaults of the DFT code."]}, "run_times": {"this_property": ["r²SCAN single point (11 atoms, 336 k-points, spin-polarised): 59 s on 8 vCPUs (Intel Xeon).", "NumPy and SciPy, dipolar sum over the spin density: 6 s on 8 vCPUs (Intel Xeon).", "r²SCAN single point with force-theorem magnetic anisotropy, continued from the converged state, 2 runs (11 atoms, 336 k-points, spin-polarised): 9.4 min (2,688-point k-mesh for the non-self-consistent bands) and 27 min (9,072-point k-mesh for the non-self-consistent bands) on 8 vCPUs (Intel Xeon).", "Together these used 5.0 vCPU-hours."]}}